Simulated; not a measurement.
{"formula": "GaN", "crystal": "GaN", "space_group": "P6_3mc", "property": "the lattice thermal conductivity of a pure crystal", "method": {"programs": "VASP 6.6.1 for the forces, phono3py 4.13 for three-phonon scattering and the Boltzmann equation, FourPhonon 1.3 for four-phonon scattering, and our own scripts for the sum over the three lowest branches, isotope scattering (by Tamura's formula), relaxations and force constants", "steps": ["The pure crystal was relaxed in each method, at 0 K and with no thermal expansion. HSE06's was relaxed in r²SCAN with the hybrid's change in the forces and stress added, as found in a supercell of 72 atoms.", "Its harmonic force constants come from moving each atom by ±0.02 Å, in r²SCAN in a supercell of 192 atoms. HSE06's and PBEsol's are those, plus the method's own difference from r²SCAN in 72 atoms. Each supercell has one k-point, away from Γ, and a cutoff of 420 eV. The dipoles' long-range part has VASP's Born charges in PBEsol, and the electronic permittivity in r²SCAN from our DFT code. It's multiplied by 1.05 in HSE06 and 0.91 in PBEsol, as fitted to their distant force constants.", "Its third- and fourth-order constants were fitted to the forces in small, randomly shaken supercells, in r²SCAN and in PBEsol. HSE06 has no fit of its own. It takes r²SCAN's, with the third order multiplied by 0.99, the ratio of the two methods' cubic forces in one shaken supercell.", "The conductivity is the lattice's alone, with three-phonon, four-phonon and natural isotope scattering, and is a mean over directions unless one is named. Relaxation times were summed over a mesh of 10,935 wavevectors, except in the three lowest branches, which our own script summed over 6,000 distinct ones that crowd towards Γ. There the three- and four-phonon rates are interpolated, with the three-phonon ones near Γ calculated on meshes two and four times as fine. For longer waves than were calculated, both are taken to fall as the square of the frequency. What the full solution of the Boltzmann equation adds to the relaxation times' result was taken from a mesh of 2,025 wavevectors, and the tunnelling between branches was added."], "known_error": "Against measurements on 12 pure diamond, zincblende and wurtzite crystals at 300 K, the conductivity is typically off by 6% in r²SCAN, 7% in HSE06 and 8% in PBEsol, and ten are within 20% in every method. CdTe and ZnTe are 22 to 64% too high, though those samples conduct about a quarter less than handbooks give. No oxide, and no other structure, was among them. "}, "results": {"r²SCAN": {"mean_conductivity_W_per_m_K": {"200 K": 388, "300 K": 236, "400 K": 169, "600 K": 106}, "at_300_K_W_per_m_K": {"across c": 234, "along c": 241, "with no isotope scattering": 328, "with boundaries that limit free paths to 20 nm": 21.3, "with boundaries that limit free paths to 100 nm": 61.5, "with boundaries that limit free paths to 1000 nm": 147}, "below_which_10_50_and_90_percent_of_the_heat_is_carried_by_relaxation_times_at_300_K": {"frequency_THz": [0.95, 3.5, 6.7], "free_path_nm": [73, 350, 5900]}, "highest_phonon_THz": 22.0, "the_three_speeds_of_sound_averaged_over_directions_km_per_s": [4.06, 4.36, 7.63]}, "HSE06": {"mean_conductivity_W_per_m_K": {"200 K": 390, "300 K": 234, "400 K": 167, "600 K": 104}, "at_300_K_W_per_m_K": {"across c": 235, "along c": 234, "with no isotope scattering": 316, "with boundaries that limit free paths to 20 nm": 21.5, "with boundaries that limit free paths to 100 nm": 60.9, "with boundaries that limit free paths to 1000 nm": 144}, "below_which_10_50_and_90_percent_of_the_heat_is_carried_by_relaxation_times_at_300_K": {"frequency_THz": [0.9, 3.4, 6.6], "free_path_nm": [69, 370, 6900]}, "highest_phonon_THz": 22.3, "the_three_speeds_of_sound_averaged_over_directions_km_per_s": [4.11, 4.4, 7.66]}, "PBEsol": {"mean_conductivity_W_per_m_K": {"200 K": 367, "300 K": 221, "400 K": 157, "600 K": 97.0}, "at_300_K_W_per_m_K": {"across c": 220, "along c": 223, "with no isotope scattering": 297, "with boundaries that limit free paths to 20 nm": 20.6, "with boundaries that limit free paths to 100 nm": 58.6, "with boundaries that limit free paths to 1000 nm": 138}, "below_which_10_50_and_90_percent_of_the_heat_is_carried_by_relaxation_times_at_300_K": {"frequency_THz": [0.9, 3.4, 6.5], "free_path_nm": [69, 350, 6000]}, "highest_phonon_THz": 21.3, "the_three_speeds_of_sound_averaged_over_directions_km_per_s": [3.94, 4.24, 7.46]}}, "agreement": "Beside r²SCAN's mean conductivity at 300 K, HSE06's is 0.79% lower and PBEsol's is 6.6% lower. Both take part of their force constants from r²SCAN, so the three aren't independent.", "structure": {"cell_in_Å": {"r²SCAN": {"a": 3.189, "c": 5.193}, "HSE06": {"a": 3.184, "c": 5.18}, "PBEsol": {"a": 3.181, "c": 5.182}}, "sites_in_r²SCAN": [["Ga", "2b", 0.3333, 0.6667, 0.0], ["N", "2b", 0.3333, 0.6667, 0.3768]], "starting_structure": "a calculated one from the Materials Project"}, "run_times": ["r²SCAN relaxation of the host in VASP (4 atoms): 73 s on 16 vCPUs (AMD EPYC).", "r²SCAN single point of the host's supercell in VASP, 36 runs (72 to 192 atoms): 96 to 1,710 s each on 32 vCPUs (AMD EPYC, Intel Xeon).", "r²SCAN force constants of the host in VASP, 4 runs (192 atoms): 3,755 to 4,522 s each on 32 vCPUs (AMD EPYC).", "the choice of shaken supercells: 2 s on 4 vCPUs (AMD EPYC).", "r²SCAN forces in a shaken supercell of the host in VASP, 54 runs (16 to 32 atoms): 62 to 895 s each on 16 vCPUs (AMD EPYC, Intel Xeon).", "PBEsol relaxation of the host in VASP (4 atoms): 41 s on 16 vCPUs (AMD EPYC).", "PBEsol Born charges of the host in VASP (4 atoms): 36 s on 32 vCPUs (AMD EPYC).", "the fit of the host's anharmonic force constants, 2 runs: 4 s each on 16 vCPUs (AMD EPYC).", "three-phonon and isotope scattering in phono3py, 3 runs: 512 to 826 s each on 16 vCPUs (AMD EPYC, Intel Xeon).", "four-phonon scattering in FourPhonon, 12 runs: 23 to 37 s each on 16 vCPUs (AMD EPYC, Intel Xeon).", "three-phonon scattering near Γ, on finer meshes, in phono3py, 15 runs: 206 to 552 s each on 16 vCPUs (AMD EPYC, Intel Xeon).", "the pure crystal's Boltzmann equation in phono3py, 3 runs: 115 to 169 s each on 16 vCPUs (AMD EPYC, Intel Xeon).", "HSE06 single point of the host's supercell in VASP, 20 runs (72 atoms): 354 to 694 s each on 32 vCPUs (AMD EPYC, Intel Xeon).", "r²SCAN relaxation of the host, with the hybrid's change in its forces and stress added, in VASP, 2 runs (4 atoms): 83 to 99 s each on 16 vCPUs (AMD EPYC).", "HSE06 force constants of the host in VASP, 4 runs (72 atoms): 1,491 to 2,132 s each on 32 vCPUs (AMD EPYC, Intel Xeon).", "r²SCAN force constants of the host in VASP, 4 runs (72 atoms): 616 to 1,274 s each on 16 vCPUs (AMD EPYC, Intel Xeon).", "PBEsol single point of the host's supercell in VASP, 3 runs (72 atoms): 82 to 208 s each on 32 vCPUs (AMD EPYC).", "PBEsol force constants of the host in VASP, 4 runs (72 atoms): 344 to 392 s each on 16 vCPUs (AMD EPYC).", "PBEsol forces in a shaken supercell of the host in VASP, 54 runs (16 to 32 atoms): 27 to 281 s each on 16 vCPUs (AMD EPYC, Intel Xeon)."]}